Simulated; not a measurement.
{"formula": "TlPuCl6", "space_group": "R-3", "property": "Bader charges", "method": {"name": "r²SCAN+U (U = 1 eV on Pu), with Bader's analysis of the density", "program": "our DFT code", "known_error": "In our tests on over 100 crystals, our DFT code's and VASP's mean charges of an element differed by 0.01 e in the median, and by about 0.3 e at most, in perchlorates, where our DFT code's match a calculation with all the electrons."}, "notes": ["A Bader charge is not an oxidation state: in a salt it's usually smaller, and in an alloy it also counts how the atoms share the space.", "Our own script averages the atoms' charges, and gives any maximum of the density on a bond between two like atoms of a non-metal or metalloid to those atoms.", "The values leave out spin–orbit coupling.", "The remaining notes are on the crystal's structure and ground state.", "r²SCAN+U can choose the wrong magnetic order, or give one to a crystal that really has none."], "caution": "The crystal's structure or ground state is in some doubt; see the notes after the results.", "structure": {"cell": {"a": 6.842, "c": 19.193}, "sites": [["Tl", "3a", 0, 0, 0], ["Pu", "3b", 0, 0, 0.5], ["Cl", "18f", 0.0085, 0.3957, 0.0909]], "relaxed_in": "r²SCAN+U (U = 1 eV on Pu)", "starting_structure": "a calculated one from the Alexandria database"}, "values": {"mean_charges_e": {"Tl": 0.83, "Pu": 2.3, "Cl": -0.52}, "mean_basin_volumes_Å3": {"Tl": 33.1, "Pu": 16.8, "Cl": 33.9}}, "ground_state": {"method": "r²SCAN+U", "program": "our DFT code", "energy_above_hull_meV_per_atom": 127, "magnetic_order": "ferromagnetic"}, "notes_on_the_results": {"notes": ["The basins leave out 2% of the cell, where the density is under 0.001 electrons per bohr³.", "The remaining notes are on the crystal's structure and ground state.", "The ground state's moments on plutonium are the spins alone, without the orbital moments that spin–orbit coupling brings. The real moments on plutonium, and their order, may be quite different, or they may vanish."]}, "run_times": {"this_property": ["Our DFT code, r²SCAN+U single point with Bader charges (8 atoms, 196 k-points, spin-polarised): 26 s on 16 vCPUs (Intel Xeon)."]}}